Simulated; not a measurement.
{"formula": "YCoNiB2", "space_group": "I-4m2", "property": "orbital make-up of the electronic states", "method": {"name": "r²SCAN, with Löwdin's projections of the states", "program": "our DFT code", "known_error": "In our tests on 61 crystals, our DFT code and VASP agreed within 0.05 eV on a centre and 1 point on a share nine times in ten, but another choice of orbitals often changes a share by 10 to 60% of itself, and typically moves a centre by 0.1 eV, or by 0.3 for an early metal's d and 0.7 for a metal's p."}, "notes": ["Our DFT code projects the states on free atoms' orbitals, made orthogonal by Löwdin's method, and our own script averages over energy, so counts and shares are approximate.", "A shell's centre is the mean energy of the middle 80% of its filled states, over all its element's atoms, and its marks are the means around their 10% and 90% points. Its count includes its share of the bonds, so a formally empty shell has one too.", "Energies are from the Fermi level, and states are counted down to −12 eV, or −17 for Y 4d and B 2p. A shell may have gaps between its marks, so its centre is a mean and needn't be a level. Weight in a distant band can pull a mark far out, and the centre too.", "Densities of states are of both spins, and are converged to about 5%, except beside narrow peaks and in dips. Those at the Fermi level are averaged over about 0.1 eV, so beside a steep edge they take in its tail.", "The rest of the states lies in shells that aren't named, such as most elements' outer s, or in no orbital, as between the atoms. Most metals' empty p shells aren't projected on, so their neighbours' counts and shares take in part of that weight.", "The d shell of Y is wide enough to take in part of the neighbours' states, so its weight in the filled states and at the Fermi level can be too high.", "The remaining notes are on the crystal's structure and ground state.", "r²SCAN puts the magnetic metals Cr, Fe and Co too low in energy beside many of their compounds, so one that has been made can seem unstable, most of all where that element is among its competing phases."], "values": {"filled_shells": {"Y 4d": {"electrons_per_atom": 2.0, "centre_eV": -3.48, "lower_mark_eV": -8.3, "upper_mark_eV": -0.6}, "Co 3d": {"electrons_per_atom": 7.8, "centre_eV": -2.58, "lower_mark_eV": -4.9, "upper_mark_eV": -1.1}, "Ni 3d": {"electrons_per_atom": 8.7, "centre_eV": -3.29, "lower_mark_eV": -5.1, "upper_mark_eV": -1.7}, "B 2p": {"electrons_per_atom": 2.6, "centre_eV": -3.73, "lower_mark_eV": -6.1, "upper_mark_eV": -1.3}}, "states_at_the_fermi_level_per_eV_per_atom": 0.42, "mean_states_per_eV_per_atom_in_ranges_from_the_fermi_level": {"−1.5 to 0 eV": 0.43, "−0.3 to 0 eV": 0.3, "0 to 0.3 eV": 0.54, "0 to 1.5 eV": 0.59}, "shares_at_the_fermi_level_percent": {"Y 4d": 34, "Co 3d": 24, "B 2p": 20, "Ni 3d": 14, "the rest": 8}, "states_at_the_fermi_level_per_eV_per_atom_of_its_element": {"Y 4d": 0.71, "Co 3d": 0.51, "Ni 3d": 0.29, "B 2p": 0.22}}, "structure": {"cell": {"a": 3.482, "c": 9.659}, "sites": [["Y", "2a", 0, 0, 0], ["Co", "2c", 0, 0.5, 0.25], ["Ni", "2d", 0, 0.5, 0.75], ["B", "4e", 0, 0, 0.3548]], "relaxed_in": "r²SCAN", "starting_structure": "a calculated one from the Alexandria database"}, "ground_state": {"method": "r²SCAN", "program": "our DFT code", "energy_above_hull_meV_per_atom": 50, "magnetic_order": "none"}, "notes_on_the_results": {"notes": ["Within 1.5 eV of the Fermi level the density of states, per eV and atom and averaged over about 0.1 eV, is highest (1.17) at the lower end of that range. Within 1.5 eV of the Fermi level it is lowest (0.27) at −0.30 eV."]}, "run_times": {"this_property": ["Our DFT code, r²SCAN single point with density of states (5 atoms, 11×11×11 k-mesh, 20×20×20 k-mesh for the density of states): 43 s on 4 vCPUs (Intel Xeon)."]}}